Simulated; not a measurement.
{"material": "amorphous SnO₂ on Si", "family": "amorphous insulators on silicon, germanium and other cubic channels", "design": {"channel": "Si", "host": "Sn", "guest": null, "share": 0.5, "nitrogen": 0}, "what": "one periodic stack of amorphous SnO₂ and Si(001), with two interfaces", "formula": "Sn40O96Si88", "method": "A stack is periodic, with two abrupt interfaces on Si(001), and has no native oxide, interlayer, hydrogen or fixed charge. The insulator has just enough extra anions to take the electrons of the faces' cut bonds. The insulator was melted and quenched between the faces by the learned potential PET-MAD, with every mass set to 25 u, under restraints that keep the channel whole, its back bonds free of anions, the anions apart and the film unpolarised. Then r²SCAN relaxed it for up to about eight steps at one k-point, with the channel's inner planes held, and lined up the two sides by the potentials at their atoms. The insulator's edges are medians over 6 cells of the glass alone, which PET-MAD quenched and r²SCAN relaxed. They are from PBE0 with 1/ε∞ of exact exchange, in one snapshot of PET-MAD's zero-point and 300 K vibrations. The channel's edges are HSE06's at r²SCAN's lattice, with the valence edge raised as spin–orbit coupling raises r²SCAN's. The code is our DFT code, but for the channel's lattice and spin–orbit shift and the glass's ε∞, which are VASP's.", "check_against_measurements": {"summary": "This method failed its check, against internal photoemission from one group on 12 channels and photoemission from seven groups on silicon. Between channels, a change in the insulator's conduction edge over the channel's valence edge was 0.68 eV off (root mean square), where 0.5 was allowed and predicting no change gives 0.70. A change of insulator was 0.69 eV off for electrons, against 0.64, and 0.87 for holes, against 0.92. Without silica, both were about twice as far off as predicting no change. Against internal photoemission, the conduction edges of insulators other than silica lay 0.5 eV too low on silicon, on average, and 0.5 eV too high on germanium. Barriers for holes were 0.7 eV too high on average, and Al₂O₃'s and HfO₂'s on silicon 0.9 to 2.3 eV too high. Nine of the alloy channels weren't compared, SiGe among them. The channel's gap, which the barrier for electrons subtracts, is unchecked, as are the density, the permittivity and the bonds.", "properties": {}}, "caveats": ["The potential feels no long-range field, and it sets where the ions near the interface end up, and so the interface's dipole. Melting eight pairs again in r²SCAN moved their mean barriers by up to 0.7 eV, and the standard errors leave that out.", "A stack has a gap if r²SCAN gives it over 0.3 eV at its one k-point. The others are averaged in, and the mean is unsound if they are the majority.", "By our own rule, a cell is partly crystallised if its cations' strongest Bragg peak is over half a perfect crystal's. Glassy ones have 0.15 to 0.4 of it, and some lie between.", "The hybrid's gaps of these glasses can miss those of real films by about 2 eV either way. Silica's is 9.9 eV against a measured 8.9 (Afanas'ev and Stesmans, 2000)."], "this_stack": {"electron_barrier_ev": null, "hole_barrier_ev": null, "r2scan_gap_at_one_k_point_ev": 0.057}, "mean_of_all_stacks": {"electron_barrier_ev": null, "hole_barrier_ev": null, "percent_with_a_gap": 20.0}, "partly_crystallised": false, "strongest_bragg_peak_of_the_cations": 0.254, "mean_atom_of_the_channel_faces": {"bonds_to_insulator_anions": 2.062, "bonds_to_insulator_cations": 0.0, "bonds_along_the_face": 0.0, "share_with_under_four_bonds": 0.0}, "largest_force_left_ev_angstrom": 0.069, "quench_ps": 15.3, "structure_from_learned_potential": {"lattice_angstrom": [[10.88, 0.0, 0.0], [0.0, 10.88, 0.0], [0.0, 0.0, 31.609]], "sites_fractional": [["Si", 0.01, 0.0152, 0.4375], ["Si", 0.2248, 0.2184, 0.4362], ["Si", 0.0109, 0.5271, 0.4376], ["Si", 0.2213, 0.7282, 0.4312], ["Si", 0.5264, 0.0236, 0.4269], ["Si", 0.7389, 0.2222, 0.4242], ["Si", 0.5724, 0.4885, 0.4513], ["Si", 0.7154, 0.7358, 0.4321], ["Si", 0.1182, 0.3729, 0.3947], ["Si", 0.3704, 0.126, 0.3889], ["Si", 0.1161, 0.8731, 0.3894], ["Si", 0.3583, 0.631, 0.3849], ["Si", 0.6273, 0.3773, 0.3885], ["Si", 0.8789, 0.1108, 0.3855], ["Si", 0.6207, 0.873, 0.3851], ["Si", 0.8697, 0.6287, 0.3911], ["Si", 0.9997, 0.2505, 0.3462], ["Si", 0.2479, 0.9966, 0.3458], ["Si", 0.9945, 0.7493, 0.3454], ["Si", 0.2436, 0.4913, 0.3463], ["Si", 0.4963, 0.2531, 0.3458], ["Si", 0.7494, 0.9941, 0.3429], ["Si", 0.4945, 0.7473, 0.344], ["Si", 0.7523, 0.5011, 0.3454], ["Si", 0.125, 0.125, 0.3012], ["Si", 0.375, 0.375, 0.3012], ["Si", 0.125, 0.625, 0.3012], ["Si", 0.375, 0.875, 0.3012], ["Si", 0.625, 0.125, 0.3012], ["Si", 0.875, 0.375, 0.3012], ["Si", 0.625, 0.625, 0.3012], ["Si", 0.875, 0.875, 0.3012], ["Si", 0.0, 0.0, 0.2581], ["Si", 0.25, 0.25, 0.2581], ["Si", 0.0, 0.5, 0.2581], ["Si", 0.25, 0.75, 0.2581], ["Si", 0.5, 0.0, 0.2581], ["Si", 0.75, 0.25, 0.2581], ["Si", 0.5, 0.5, 0.2581], ["Si", 0.75, 0.75, 0.2581], ["Si", 0.125, 0.375, 0.2151], ["Si", 0.375, 0.125, 0.2151], ["Si", 0.125, 0.875, 0.2151], ["Si", 0.375, 0.625, 0.2151], ["Si", 0.625, 0.375, 0.2151], ["Si", 0.875, 0.125, 0.2151], ["Si", 0.625, 0.875, 0.2151], ["Si", 0.875, 0.625, 0.2151], ["Si", 0.0, 0.25, 0.1721], ["Si", 0.25, 0.0, 0.1721], ["Si", 0.0, 0.75, 0.1721], ["Si", 0.25, 0.5, 0.1721], ["Si", 0.5, 0.25, 0.1721], ["Si", 0.75, 0.0, 0.1721], ["Si", 0.5, 0.75, 0.1721], ["Si", 0.75, 0.5, 0.1721], ["Si", 0.125, 0.125, 0.1291], ["Si", 0.375, 0.375, 0.1291], ["Si", 0.125, 0.625, 0.1291], ["Si", 0.375, 0.875, 0.1291], ["Si", 0.625, 0.125, 0.1291], ["Si", 0.875, 0.375, 0.1291], ["Si", 0.625, 0.625, 0.1291], ["Si", 0.875, 0.875, 0.1291], ["Si", 0.9965, 0.0053, 0.0845], ["Si", 0.2511, 0.2513, 0.0857], ["Si", 0.997, 0.5007, 0.0869], ["Si", 0.251, 0.7521, 0.0867], ["Si", 0.5003, 0.9986, 0.0868], ["Si", 0.7579, 0.2485, 0.0828], ["Si", 0.5032, 0.4973, 0.0846], ["Si", 0.7501, 0.7493, 0.0851], ["Si", 0.1295, 0.3863, 0.0445], ["Si", 0.3707, 0.1177, 0.0439], ["Si", 0.1268, 0.8818, 0.045], ["Si", 0.3789, 0.6292, 0.0439], ["Si", 0.631, 0.3747, 0.0404], ["Si", 0.8888, 0.1293, 0.0341], ["Si", 0.6263, 0.8771, 0.0429], ["Si", 0.8709, 0.6183, 0.0431], ["Si", 0.0611, 0.2413, 0.9954], ["Si", 0.2626, 0.9797, 0.9957], ["Si", 0.0117, 0.7407, 0.006], ["Si", 0.2243, 0.5406, 0.0019], ["Si", 0.5083, 0.2311, 0.0023], ["Si", 0.7194, 0.0262, 0.9981], ["Si", 0.4786, 0.7729, 0.9995], ["Si", 0.7611, 0.4909, 0.9928], ["O", 0.7967, 0.9577, 0.8612], ["O", 0.7196, 0.814, 0.6322], ["O", 0.0666, 0.2937, 0.9456], ["O", 0.6662, 0.574, 0.9678], ["Sn", 0.6322, 0.8243, 0.6899], ["Sn", 0.9247, 0.1092, 0.8589], ["Sn", 0.1974, 0.9383, 0.7942], ["Sn", 0.5789, 0.5072, 0.663], ["O", 0.2964, 0.5471, 0.7441], ["O", 0.6851, 0.9705, 0.5484], ["O", 0.9445, 0.6449, 0.6218], ["Sn", 0.9052, 0.8073, 0.7497], ["O", 0.4819, 0.9632, 0.4712], ["O", 0.19, 0.2655, 0.6256], ["O", 0.6394, 0.4317, 0.494], ["O", 0.1217, 0.6261, 0.4485], ["Sn", 0.4252, 0.3288, 0.5091], ["Sn", 0.0932, 0.9383, 0.6852], ["O", 0.7547, 0.5645, 0.6571], ["O", 0.2315, 0.9786, 0.9449], ["O", 0.9867, 0.0265, 0.913], ["O", 0.9887, 0.7043, 0.8022], ["O", 0.7524, 0.6789, 0.8165], ["O", 0.207, 0.5437, 0.8295], ["O", 0.7531, 0.4012, 0.7953], ["Sn", 0.142, 0.919, 0.8945], ["O", 0.6302, 0.3452, 0.6342], ["O", 0.4353, 0.2806, 0.9609], ["O", 0.1142, 0.4965, 0.6726], ["O", 0.7776, 0.7105, 0.9018], ["Sn", 0.3926, 0.7686, 0.8502], ["O", 0.2832, 0.2492, 0.4824], ["O", 0.8457, 0.4813, 0.7301], ["O", 0.4991, 0.7342, 0.9515], ["O", 0.0365, 0.2456, 0.7273], ["O", 0.0388, 0.269, 0.859], ["O", 0.8504, 0.2589, 0.5493], ["O", 0.1184, 0.116, 0.4464], ["O", 0.5001, 0.7706, 0.7959], ["O", 0.6303, 0.1272, 0.4418], ["O", 0.3945, 0.4784, 0.6469], ["O", 0.8558, 0.174, 0.8032], ["Sn", 0.5237, 0.0198, 0.5279], ["O", 0.4755, 0.8925, 0.7176], ["O", 0.3161, 0.9406, 0.8464], ["O", 0.9188, 0.9408, 0.5847], ["O", 0.9956, 0.7994, 0.8848], ["Sn", 0.9466, 0.3816, 0.9087], ["O", 0.9195, 0.3632, 0.6485], ["O", 0.4121, 0.6592, 0.5307], ["O", 0.0453, 0.5448, 0.8978], ["O", 0.2501, 0.3824, 0.8865], ["O", 0.3869, 0.938, 0.5569], ["Sn", 0.9001, 0.3216, 0.7602], ["O", 0.8158, 0.2445, 0.8894], ["O", 0.0207, 0.6688, 0.7219], ["O", 0.5674, 0.0083, 0.8142], ["Sn", 0.0566, 0.2462, 0.6664], ["O", 0.0482, 0.4272, 0.7851], ["O", 0.3292, 0.277, 0.711], ["O", 0.4136, 0.6076, 0.8804], ["O", 0.7694, 0.9279, 0.775], ["O", 0.2592, 0.6516, 0.6017], ["Sn", 0.4148, 0.3963, 0.7509], ["O", 0.3846, 0.3876, 0.567], ["O", 0.3396, 0.3027, 0.8021], ["O", 0.5647, 0.7982, 0.8746], ["Sn", 0.8163, 0.3934, 0.5085], ["Sn", 0.1293, 0.6043, 0.7741], ["Sn", 0.3005, 0.8005, 0.5292], ["O", 0.5659, 0.3821, 0.7105], ["Sn", 0.8309, 0.8994, 0.5213], ["O", 0.5872, 0.2341, 0.8235], ["O", 0.6124, 0.6314, 0.4461], ["O", 0.6879, 0.0007, 0.6843], ["Sn", 0.7597, 0.6507, 0.5982], ["O", 0.0842, 0.0063, 0.8381], ["O", 0.2328, 0.0506, 0.6871], ["Sn", 0.9339, 0.5425, 0.6772], ["O", 0.2812, 0.8097, 0.4679], ["O", 0.3702, 0.8747, 0.9988], ["O", 0.5277, 0.1979, 0.5323], ["O", 0.9516, 0.9761, 0.4828], ["O", 0.9456, 0.819, 0.9703], ["O", 0.5722, 0.6054, 0.6065], ["O", 0.783, 0.4847, 0.5685], ["O", 0.3223, 0.062, 0.775], ["Sn", 0.1754, 0.3583, 0.8281], ["Sn", 0.0194, 0.7819, 0.5873], ["O", 0.2688, 0.4902, 0.956], ["O", 0.1968, 0.1716, 0.9864], ["Sn", 0.354, 0.2962, 0.6472], ["Sn", 0.6695, 0.8514, 0.8254], ["Sn", 0.9127, 0.6481, 0.8606], ["O", 0.5959, 0.4591, 0.889], ["O", 0.1231, 0.8025, 0.5388], ["Sn", 0.598, 0.6323, 0.9113], ["O", 0.5273, 0.6649, 0.6955], ["Sn", 0.4062, 0.5615, 0.5824], ["Sn", 0.2763, 0.2566, 0.9319], ["O", 0.1195, 0.6439, 0.9897], ["O", 0.2686, 0.7641, 0.7033], ["Sn", 0.7046, 0.5625, 0.7676], ["O", 0.5223, 0.5376, 0.7735], ["O", 0.7701, 0.2108, 0.7292], ["O", 0.255, 0.759, 0.7894], ["O", 0.8248, 0.275, 0.4611], ["Sn", 0.6408, 0.2017, 0.6817], ["O", 0.7624, 0.1572, 0.6322], ["O", 0.5449, 0.1477, 0.7385], ["O", 0.6172, 0.1337, 0.99], ["Sn", 0.7919, 0.3231, 0.6031], ["Sn", 0.6988, 0.3556, 0.8549], ["Sn", 0.2064, 0.649, 0.6612], ["O", 0.0654, 0.9198, 0.7499], ["Sn", 0.2353, 0.5678, 0.8973], ["Sn", 0.69, 0.1113, 0.7787], ["O", 0.9126, 0.878, 0.6886], ["Sn", 0.4042, 0.7152, 0.7442], ["O", 0.7351, 0.965, 0.9525], ["O", 0.8597, 0.7343, 0.551], ["O", 0.4691, 0.1502, 0.6568], ["Sn", 0.3939, 0.0674, 0.7141], ["O", 0.8443, 0.4772, 0.8671], ["O", 0.8593, 0.4138, 0.9649], ["O", 0.9476, 0.4951, 0.4831], ["Sn", 0.856, 0.8783, 0.9186], ["O", 0.7444, 0.7192, 0.7305], ["O", 0.3298, 0.1536, 0.8827], ["O", 0.235, 0.7561, 0.8888], ["O", 0.4303, 0.4569, 0.4641], ["O", 0.7555, 0.811, 0.4732], ["O", 0.122, 0.8126, 0.64], ["Sn", 0.8275, 0.9837, 0.6396], ["O", 0.9972, 0.0746, 0.6547], ["Sn", 0.4229, 0.1293, 0.8296]]}, "structure_after_r2scan": {"lattice_angstrom": [[10.88, 0.0, 0.0], [0.0, 10.88, 0.0], [0.0, 0.0, 31.609]], "sites_fractional": [["Si", 0.009, 0.0109, 0.435], ["Si", 0.2185, 0.2188, 0.4344], ["Si", 0.0128, 0.5248, 0.4362], ["Si", 0.2242, 0.7262, 0.4316], ["Si", 0.5256, 0.0234, 0.4258], ["Si", 0.7409, 0.219, 0.425], ["Si", 0.5804, 0.4837, 0.4511], ["Si", 0.7118, 0.7336, 0.4309], ["Si", 0.1165, 0.3728, 0.3936], ["Si", 0.3695, 0.1274, 0.3894], ["Si", 0.1192, 0.8711, 0.3883], ["Si", 0.3607, 0.63, 0.3847], ["Si", 0.631, 0.3741, 0.3878], ["Si", 0.879, 0.1098, 0.3843], ["Si", 0.6202, 0.8733, 0.3846], ["Si", 0.8698, 0.6282, 0.3919], ["Si", 0.9996, 0.2501, 0.3455], ["Si", 0.2488, 0.9975, 0.3457], ["Si", 0.9943, 0.7479, 0.3454], ["Si", 0.2442, 0.491, 0.3462], ["Si", 0.4963, 0.2523, 0.3459], ["Si", 0.7484, 0.9937, 0.3424], ["Si", 0.495, 0.747, 0.3438], ["Si", 0.7532, 0.5016, 0.3455], ["Si", 0.125, 0.125, 0.3012], ["Si", 0.375, 0.375, 0.3012], ["Si", 0.125, 0.625, 0.3012], ["Si", 0.375, 0.875, 0.3012], ["Si", 0.625, 0.125, 0.3012], ["Si", 0.875, 0.375, 0.3012], ["Si", 0.625, 0.625, 0.3012], ["Si", 0.875, 0.875, 0.3012], ["Si", 0.0, 0.0, 0.2581], ["Si", 0.25, 0.25, 0.2581], ["Si", 0.0, 0.5, 0.2581], ["Si", 0.25, 0.75, 0.2581], ["Si", 0.5, 0.0, 0.2581], ["Si", 0.75, 0.25, 0.2581], ["Si", 0.5, 0.5, 0.2581], ["Si", 0.75, 0.75, 0.2581], ["Si", 0.125, 0.375, 0.2151], ["Si", 0.375, 0.125, 0.2151], ["Si", 0.125, 0.875, 0.2151], ["Si", 0.375, 0.625, 0.2151], ["Si", 0.625, 0.375, 0.2151], ["Si", 0.875, 0.125, 0.2151], ["Si", 0.625, 0.875, 0.2151], ["Si", 0.875, 0.625, 0.2151], ["Si", 0.0, 0.25, 0.1721], ["Si", 0.25, 0.0, 0.1721], ["Si", 0.0, 0.75, 0.1721], ["Si", 0.25, 0.5, 0.1721], ["Si", 0.5, 0.25, 0.1721], ["Si", 0.75, 0.0, 0.1721], ["Si", 0.5, 0.75, 0.1721], ["Si", 0.75, 0.5, 0.1721], ["Si", 0.125, 0.125, 0.1291], ["Si", 0.375, 0.375, 0.1291], ["Si", 0.125, 0.625, 0.1291], ["Si", 0.375, 0.875, 0.1291], ["Si", 0.625, 0.125, 0.1291], ["Si", 0.875, 0.375, 0.1291], ["Si", 0.625, 0.625, 0.1291], ["Si", 0.875, 0.875, 0.1291], ["Si", 0.9974, 0.004, 0.0845], ["Si", 0.2505, 0.2514, 0.0857], ["Si", 0.9949, 0.5039, 0.087], ["Si", 0.2528, 0.7497, 0.0869], ["Si", 0.4981, 0.9997, 0.0863], ["Si", 0.7592, 0.2475, 0.0828], ["Si", 0.5045, 0.4961, 0.085], ["Si", 0.7504, 0.75, 0.0852], ["Si", 0.1268, 0.3874, 0.0454], ["Si", 0.3704, 0.1215, 0.0424], ["Si", 0.1278, 0.8785, 0.0458], ["Si", 0.381, 0.6263, 0.0439], ["Si", 0.6326, 0.3748, 0.041], ["Si", 0.8909, 0.1286, 0.0337], ["Si", 0.6258, 0.877, 0.0433], ["Si", 0.8733, 0.6238, 0.0419], ["Si", 0.0615, 0.2473, 0.9947], ["Si", 0.2648, 0.9748, 0.9978], ["Si", 0.0193, 0.7401, 0.0044], ["Si", 0.226, 0.5355, 0.0032], ["Si", 0.5146, 0.2321, 0.0023], ["Si", 0.7208, 0.025, 0.9994], ["Si", 0.4799, 0.7705, 0.0002], ["Si", 0.7587, 0.4963, 0.9948], ["O", 0.7937, 0.9644, 0.8624], ["O", 0.719, 0.8171, 0.6313], ["O", 0.0558, 0.2932, 0.9447], ["O", 0.6652, 0.583, 0.9696], ["Sn", 0.6272, 0.8297, 0.6886], ["Sn", 0.9235, 0.1166, 0.8599], ["Sn", 0.1925, 0.9465, 0.7961], ["Sn", 0.5835, 0.5123, 0.664], ["O", 0.2933, 0.5586, 0.743], ["O", 0.6866, 0.9762, 0.5458], ["O", 0.9463, 0.6501, 0.6211], ["Sn", 0.9011, 0.8131, 0.7502], ["O", 0.4799, 0.9601, 0.4695], ["O", 0.1906, 0.2649, 0.6265], ["O", 0.6567, 0.4451, 0.4935], ["O", 0.124, 0.6233, 0.4469], ["Sn", 0.4109, 0.3202, 0.5087], ["Sn", 0.1021, 0.926, 0.6869], ["O", 0.7605, 0.5678, 0.6573], ["O", 0.2244, 0.9844, 0.948], ["O", 0.9844, 0.0323, 0.9136], ["O", 0.9804, 0.7042, 0.8016], ["O", 0.7468, 0.6878, 0.8169], ["O", 0.1986, 0.5508, 0.8302], ["O", 0.7503, 0.4094, 0.7946], ["Sn", 0.1413, 0.9242, 0.8966], ["O", 0.6408, 0.3486, 0.6359], ["O", 0.451, 0.2891, 0.96], ["O", 0.1247, 0.5139, 0.6678], ["O", 0.7799, 0.7155, 0.9023], ["Sn", 0.3892, 0.7739, 0.8544], ["O", 0.2648, 0.2534, 0.4821], ["O", 0.8477, 0.4865, 0.7293], ["O", 0.4911, 0.7333, 0.9512], ["O", 0.0343, 0.2435, 0.7294], ["O", 0.0328, 0.2787, 0.8583], ["O", 0.8578, 0.2587, 0.5509], ["O", 0.1142, 0.114, 0.4439], ["O", 0.4897, 0.7841, 0.7985], ["O", 0.6307, 0.125, 0.4409], ["O", 0.3985, 0.4839, 0.645], ["O", 0.8535, 0.181, 0.8039], ["Sn", 0.5208, 0.0117, 0.5266], ["O", 0.4719, 0.8996, 0.7174], ["O", 0.3016, 0.9394, 0.8504], ["O", 0.9177, 0.9434, 0.5836], ["O", 0.9949, 0.8098, 0.8806], ["Sn", 0.9414, 0.3885, 0.9099], ["O", 0.9332, 0.3625, 0.6504], ["O", 0.4149, 0.6407, 0.5256], ["O", 0.0426, 0.5504, 0.8992], ["O", 0.2498, 0.3872, 0.8856], ["O", 0.3936, 0.9199, 0.5566], ["Sn", 0.8985, 0.3274, 0.7604], ["O", 0.8115, 0.2509, 0.8893], ["O", 0.0181, 0.6731, 0.7226], ["O", 0.5666, 0.019, 0.8166], ["Sn", 0.0664, 0.2344, 0.6695], ["O", 0.049, 0.4313, 0.7832], ["O", 0.3287, 0.2838, 0.7097], ["O", 0.4089, 0.6079, 0.8797], ["O", 0.7663, 0.9343, 0.7757], ["O", 0.29, 0.6711, 0.5984], ["Sn", 0.4106, 0.4071, 0.7503], ["O", 0.382, 0.381, 0.5674], ["O", 0.3361, 0.3114, 0.8012], ["O", 0.5633, 0.802, 0.8764], ["Sn", 0.8253, 0.3909, 0.5093], ["Sn", 0.126, 0.6112, 0.7743], ["Sn", 0.3024, 0.7823, 0.5311], ["O", 0.5616, 0.3867, 0.7105], ["Sn", 0.8281, 0.8977, 0.5193], ["O", 0.5873, 0.2465, 0.8224], ["O", 0.6051, 0.6288, 0.4412], ["O", 0.6921, 0.0025, 0.6844], ["Sn", 0.7647, 0.6514, 0.5982], ["O", 0.081, 0.0193, 0.8391], ["O", 0.2262, 0.058, 0.6895], ["Sn", 0.9433, 0.5472, 0.677], ["O", 0.2811, 0.8036, 0.4697], ["O", 0.374, 0.8746, 0.9985], ["O", 0.5159, 0.1899, 0.5299], ["O", 0.9496, 0.9681, 0.4799], ["O", 0.9668, 0.8179, 0.9655], ["O", 0.5816, 0.6022, 0.6046], ["O", 0.7954, 0.4842, 0.5695], ["O", 0.3227, 0.0656, 0.7772], ["Sn", 0.1713, 0.3651, 0.8283], ["Sn", 0.018, 0.7868, 0.5862], ["O", 0.2683, 0.4803, 0.9566], ["O", 0.2047, 0.1948, 0.9858], ["Sn", 0.3572, 0.2997, 0.645], ["Sn", 0.6653, 0.8599, 0.8271], ["Sn", 0.9129, 0.654, 0.861], ["O", 0.5981, 0.4725, 0.8873], ["O", 0.1239, 0.7893, 0.538], ["Sn", 0.6006, 0.6388, 0.9134], ["O", 0.517, 0.6751, 0.6912], ["Sn", 0.42, 0.5549, 0.5799], ["Sn", 0.2869, 0.2741, 0.9341], ["O", 0.1254, 0.6405, 0.9884], ["O", 0.2613, 0.7784, 0.7025], ["Sn", 0.7058, 0.5717, 0.7677], ["O", 0.5212, 0.5553, 0.7689], ["O", 0.7687, 0.2169, 0.7294], ["O", 0.2465, 0.7666, 0.7881], ["O", 0.8244, 0.2669, 0.4631], ["Sn", 0.6423, 0.2023, 0.6816], ["O", 0.769, 0.1577, 0.6329], ["O", 0.5464, 0.1501, 0.7383], ["O", 0.6205, 0.1325, 0.989], ["Sn", 0.8047, 0.3245, 0.6052], ["Sn", 0.6993, 0.3636, 0.8547], ["Sn", 0.227, 0.6583, 0.6571], ["O", 0.0613, 0.9249, 0.751], ["Sn", 0.2322, 0.5709, 0.8991], ["Sn", 0.689, 0.1175, 0.7796], ["O", 0.9176, 0.8719, 0.6874], ["Sn", 0.401, 0.7266, 0.7452], ["O", 0.7359, 0.9568, 0.9546], ["O", 0.8589, 0.7358, 0.5499], ["O", 0.4706, 0.1518, 0.6574], ["Sn", 0.3898, 0.0776, 0.7157], ["O", 0.8468, 0.4821, 0.8653], ["O", 0.8508, 0.4201, 0.9642], ["O", 0.9561, 0.488, 0.4822], ["Sn", 0.8594, 0.8829, 0.919], ["O", 0.738, 0.7277, 0.7303], ["O", 0.3358, 0.1605, 0.8855], ["O", 0.2336, 0.7582, 0.8949], ["O", 0.4402, 0.441, 0.4633], ["O", 0.7452, 0.8046, 0.4739], ["O", 0.1293, 0.8154, 0.6365], ["Sn", 0.8336, 0.9837, 0.6405], ["O", 0.0036, 0.0662, 0.6556], ["Sn", 0.4237, 0.1452, 0.8313]]}, "definitions": "The barrier for holes is the channel's valence edge less the insulator's, and that for electrons is the insulator's conduction edge less the channel's. By our own rule, the glass's valence edge passes over one filled level for every 20 anions, which in oxides usually puts it 0.2 to 0.7 eV under the highest, and with nitrogen can put it further. Its conduction edge passes over up to as many empty levels that are spread over fewer than ten atoms.", "notes_on_the_results": {"why_null": "Most of this design's stacks have no gap, so charge can cross their interfaces and pin the line-up. The mean barriers are left null, as are those of each stack with no gap."}, "run_times": ["r²SCAN and HSE06 on the channel's crystal in our DFT code (8 atoms): 26 s on 16 vCPUs (Intel Xeon).", "melt, quench and vibrations of the glass with PET-MAD, 6 runs (111 atoms): 838 to 2,584 s each on 4 vCPUs (AMD EPYC, Intel Xeon).", "r²SCAN relaxation of the glass in our DFT code, 6 runs (111 atoms): 96 to 337 s each on 16 vCPUs (AMD EPYC).", "levels of the glass in our DFT code, once with HSE06 and twice with dielectric-dependent PBE0, 6 runs (111 atoms): 281 to 1,157 s each on 16 vCPUs (AMD EPYC, Intel Xeon).", "melt and quench of the insulator on the channel with PET-MAD, 10 runs (224 atoms): 994 to 1,898 s each on 16 vCPUs (AMD EPYC, Intel Xeon).", "r²SCAN relaxation of the stack in our DFT code, 10 runs (224 atoms): 106 to 267 s each on 16 vCPUs (AMD EPYC, Intel Xeon)."]}